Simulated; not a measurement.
{"material": "amorphous SiO₂/largely crystalline HfO₂ with an oxide layer of 75% Li and 25% W", "family": "dipole layers between amorphous silica and largely crystalline hafnia", "design": {"dopant": "Li", "codopant": "W", "share": 25}, "added_cations_1e14_per_cm2": {"Li": 5.44, "W": 1.81}, "method": "Learned potentials made this structure. NEP89 quenched the two films, and PET-MAD relaxed them, and then, with every mass set to 25 u, melted the middle of the stack at 5000 K, held it at 3200 K for 4.5 ps, cooled it to 1400 K in 9 ps and then to 100 K, and relaxed it. r²SCAN at 500 eV (PAW, Γ point, dipole correction) then relaxed it for up to 12 steps, towards 0.12 eV/Å. Atoms tagged 0 stayed where the potentials put them, and those tagged 2 moved as one body. The undoped stacks' and crystalline oxides' values were calculated beforehand in the DFT code, with the same PAW files. A threshold shift is the vacuum step of a blank, which is the same stack with a layer of HfO₂, less this stack's.", "check_against_measurements": "This method missed its check: for six elements, differences between mean shifts were 0.32 V off, where 0.25 was allowed and predicting no change gives 0.44. That supports a large change's direction, and not its size. The other quantities are unchecked. No measured shift was compared for Li. No measured shift was compared for W.", "limits": "There is no silicon channel, gate metal or fixed charge, and the layer was put at the interface by hand. The potentials have no explicit long-range electrostatics. PET-MAD's energies favour large dipoles more than r²SCAN's do, so it probably exaggerates differences between layers. The slab's free faces can set its gap. The melt's height is fixed by an assumed volume for each oxide, which the added thickness mostly repeats.", "note": "This is one small glass. Its step scatters from glass to glass by 0.6 to 1.2 V, depending on the layer, so only the mean of many is a prediction. A state's shares are as the DFT code divides it among the atoms, and another division would give other shares.", "zero_of_the_shifts": "The blank only adds HfO₂ to HfO₂, which should shift nothing, yet its vacuum step lies 0.26 ± 0.05 V from that of the stack with no layer, for an unknown cause. So the zero of these shifts is unsure by about that much, and those from the blank were mostly more negative than the measured ones.", "threshold_shift_of_all_cells_V": {"mean": -0.741, "standard_error": 0.079, "cells": 127, "mean_from_the_stack_with_no_layer": -0.474}, "r2SCAN": {"vacuum_step_hafnia_less_silica_eV": 1.689, "slab_gap_eV": 2.571, "highest_filled_state_shares": {"Si": 0.0, "O": 0.95, "Hf": 0.05, "Li": 0.0, "W": 0.0}, "lowest_empty_state_shares": {"Si": 0.23, "O": 0.68, "Hf": 0.0, "Li": 0.09, "W": 0.0}, "threshold_shift_V": -3.232, "largest_force_left_eV_per_angstrom": 0.11, "dopants": {"Li": {"effective_coordination_number": 3.38, "oxygen_bond_angstrom": 2.014, "share_of_its_oxygens_on_Si": 0.4, "share_of_its_oxygens_on_Hf": 0.7}, "W": {"effective_coordination_number": 4.65, "oxygen_bond_angstrom": 1.84, "share_of_its_oxygens_on_Si": 0.0, "share_of_its_oxygens_on_Hf": 0.8}}, "Si_O_Si_bridges": 46, "oxygens_on_one_Si": 4, "O_O_bonds": 0}, "structure_from_the_learned_potentials": {"cell_angstrom": [10.5, 10.5, 28.0], "elements": "Si O Si Si Si O O O O Si O O Si O O O O O Si O O Si O O Si Si O Si O Si O O O O Si O O Si O Si O O O Si Si O Si Si Si O Si O O O Si O O O O O O O O Si O O O O O Si O O Hf O Hf O O O O O O Hf O O O Hf Hf O Hf O O Hf Hf Hf O O Hf O Hf O O Hf Hf Hf O Hf O O O Hf O O Hf Hf Hf O O O O O O Hf O O Hf O O O O O O O O O O Hf O O Hf Hf O O O O O O Li Li O O O Li Li O O Li Li O O W W", "tags": "00001001110001000001110011011001110110111000011011000011100110111100100022121212221221212222211121112112212222112212212112211122222111111211111111111111111111111", "positions_angstrom": [[8.664, 9.329, 6.116], [10.185, 8.838, 6.055], [7.684, 6.596, 5.969], [7.259, 2.282, 8.395], [7.655, 8.426, 11.598], [2.057, 10.131, 6.037], [5.978, 1.662, 7.601], [2.596, 5.244, 10.815], [3.46, 7.551, 11.682], [2.774, 2.346, 9.03], [9.453, 3.037, 5.122], [3.985, 9.291, 7.512], [4.941, 5.082, 6.142], [10.149, 10.357, 9.419], [10.035, 4.465, 7.371], [1.264, 8.725, 8.1], [8.048, 9.364, 7.636], [1.68, 3.224, 8.168], [7.469, 8.053, 8.435], [3.464, 10.036, 12.601], [3.532, 7.277, 9.192], [2.487, 0.208, 13.786], [6.226, 5.941, 5.626], [8.746, 0.332, 5.505], [5.218, 4.399, 9.107], [3.698, 6.378, 10.542], [8.416, 2.32, 7.279], [9.023, 0.509, 10.493], [4.114, 3.202, 9.286], [5.539, 1.998, 6.055], [4.389, 0.881, 5.785], [0.469, 6.037, 12.17], [0.135, 8.009, 10.532], [7.989, 1.384, 9.553], [3.386, 0.126, 6.826], [2.033, 1.877, 10.39], [0.317, 4.852, 9.769], [2.026, 5.938, 5.989], [8.251, 9.998, 11.471], [3.422, 9.163, 11.266], [6.701, 3.677, 9.03], [6.88, 1.986, 5.132], [7.811, 8.13, 5.368], [4.512, 8.522, 8.813], [0.859, 4.606, 8.285], [9.979, 1.555, 11.261], [1.0, 1.979, 11.673], [1.22, 8.806, 6.479], [1.062, 4.926, 11.222], [5.062, 5.478, 10.325], [9.922, 4.499, 5.742], [8.8, 5.603, 5.347], [1.813, 5.718, 7.59], [5.887, 7.891, 8.294], [10.341, 7.517, 12.093], [0.904, 3.543, 11.997], [6.386, 8.214, 12.534], [4.932, 5.23, 7.746], [3.539, 5.602, 5.524], [2.084, 9.606, 10.442], [1.44, 1.088, 12.925], [0.9, 5.006, 5.226], [4.632, 9.414, 10.18], [0.789, 9.14, 9.6], [7.71, 8.045, 10.002], [8.755, 7.436, 12.231], [4.967, 3.49, 5.831], [1.839, 7.519, 5.736], [0.438, 8.344, 13.312], [8.409, 1.913, 5.708], [7.998, 6.759, 7.583], [3.024, 1.074, 8.07], [6.35, 5.355, 21.352], [7.462, 3.606, 21.062], [5.05, 3.752, 18.351], [10.184, 0.103, 20.864], [2.382, 3.302, 14.237], [7.793, 1.856, 22.876], [5.402, 7.8, 16.605], [4.984, 1.853, 22.828], [10.182, 3.598, 20.86], [3.686, 0.103, 22.451], [1.821, 9.688, 14.876], [2.214, 0.102, 21.059], [7.464, 0.108, 21.062], [10.254, 8.966, 15.285], [1.099, 1.852, 21.341], [8.861, 1.61, 18.712], [1.1, 8.853, 21.344], [2.542, 8.854, 22.874], [2.541, 1.855, 22.867], [8.938, 3.603, 22.449], [1.1, 5.352, 21.342], [6.199, 7.464, 14.557], [3.955, 7.939, 14.576], [10.14, 4.563, 15.012], [6.351, 8.857, 21.35], [10.356, 7.188, 16.495], [8.811, 5.526, 16.419], [6.585, 5.064, 19.275], [4.934, 0.106, 20.868], [1.122, 7.266, 18.083], [6.151, 6.958, 18.384], [8.938, 0.105, 22.451], [7.795, 5.354, 22.878], [3.715, 6.338, 16.006], [10.236, 1.854, 22.82], [4.985, 5.354, 22.826], [2.213, 7.103, 21.06], [6.348, 1.856, 21.351], [2.691, 7.964, 17.029], [7.58, 3.904, 17.045], [3.687, 7.102, 22.452], [3.684, 3.603, 22.451], [10.36, 0.299, 18.741], [10.181, 7.102, 20.86], [4.984, 8.852, 22.824], [2.118, 5.182, 16.909], [2.541, 5.353, 22.872], [6.247, 2.09, 19.16], [3.277, 3.14, 18.629], [8.94, 7.103, 22.452], [7.794, 8.859, 22.877], [1.038, 1.792, 19.19], [1.438, 3.713, 18.402], [1.343, 5.612, 19.232], [4.933, 7.103, 20.867], [10.236, 5.351, 22.817], [4.933, 3.603, 20.868], [2.213, 3.605, 21.055], [10.236, 8.848, 22.82], [9.853, 4.412, 18.064], [0.841, 8.893, 19.199], [6.297, 8.849, 19.206], [7.569, 6.019, 15.0], [5.758, 0.178, 18.675], [4.248, 0.02, 17.552], [7.462, 7.106, 21.067], [8.326, 3.488, 18.872], [3.814, 9.396, 15.936], [7.91, 6.769, 17.689], [9.239, 0.237, 14.815], [1.322, 2.91, 16.557], [7.154, 0.297, 17.078], [8.103, 8.613, 15.089], [10.459, 9.954, 16.965], [3.444, 2.318, 15.99], [10.197, 1.695, 8.275], [2.154, 5.929, 14.64], [4.638, 5.674, 17.757], [5.091, 3.093, 16.522], [2.383, 7.444, 13.604], [6.149, 4.45, 15.478], [5.093, 5.738, 14.738], [3.627, 0.781, 14.786], [6.743, 2.347, 16.351], [5.275, 0.738, 13.901], [6.9, 1.463, 14.561], [5.821, 9.663, 14.876], [1.409, 4.314, 15.267], [7.504, 10.465, 15.334]]}, "structure_after_r2SCAN": {"cell_angstrom": [10.5, 10.5, 28.0], "elements": "Si O Si Si Si O O O O Si O O Si O O O O O Si O O Si O O Si Si O Si O Si O O O O Si O O Si O Si O O O Si Si O Si Si Si O Si O O O Si O O O O O O O O Si O O O O O Si O O Hf O Hf O O O O O O Hf O O O Hf Hf O Hf O O Hf Hf Hf O O Hf O Hf O O Hf Hf Hf O Hf O O O Hf O O Hf Hf Hf O O O O O O Hf O O Hf O O O O O O O O O O Hf O O Hf Hf O O O O O O Li Li O O O Li Li O O Li Li O O W W", "tags": "00001001110001000001110011011001110110111000011011000011100110111100100022121212221221212222211121112112212222112212212112211122222111111211111111111111111111111", "positions_angstrom": [[8.664, 9.329, 6.116], [10.185, 8.838, 6.055], [7.684, 6.596, 5.969], [7.259, 2.282, 8.395], [7.824, 8.537, 11.529], [2.057, 10.131, 6.037], [5.978, 1.662, 7.601], [2.618, 5.325, 10.812], [3.582, 7.677, 11.662], [2.801, 2.364, 9.028], [9.453, 3.037, 5.122], [3.985, 9.291, 7.512], [4.941, 5.082, 6.142], [10.255, 10.461, 9.362], [10.035, 4.465, 7.371], [1.264, 8.725, 8.1], [8.048, 9.364, 7.636], [1.68, 3.224, 8.168], [7.469, 8.053, 8.435], [3.668, 10.245, 12.464], [3.544, 7.287, 9.2], [2.888, 0.502, 13.718], [6.226, 5.941, 5.626], [8.746, 0.332, 5.505], [5.233, 4.424, 9.12], [3.742, 6.436, 10.588], [8.416, 2.32, 7.279], [9.143, 0.614, 10.457], [4.139, 3.216, 9.252], [5.539, 1.998, 6.055], [4.389, 0.881, 5.785], [0.521, 6.153, 12.164], [0.248, 8.092, 10.507], [8.064, 1.472, 9.556], [3.386, 0.126, 6.826], [2.087, 1.949, 10.395], [0.347, 4.93, 9.754], [2.026, 5.938, 5.989], [8.342, 10.099, 11.365], [3.543, 9.286, 11.223], [6.705, 3.69, 9.001], [6.88, 1.986, 5.132], [7.811, 8.13, 5.368], [4.512, 8.522, 8.813], [0.859, 4.606, 8.285], [10.113, 1.566, 11.293], [1.1, 2.089, 11.716], [1.22, 8.806, 6.479], [1.08, 5.028, 11.225], [5.088, 5.506, 10.329], [9.922, 4.499, 5.742], [8.8, 5.603, 5.347], [1.813, 5.718, 7.59], [5.887, 7.891, 8.294], [10.551, 7.686, 12.114], [0.85, 3.64, 11.949], [6.551, 8.365, 12.43], [4.932, 5.23, 7.746], [3.539, 5.602, 5.524], [2.203, 9.699, 10.371], [1.709, 1.306, 12.953], [0.9, 5.006, 5.226], [4.724, 9.478, 10.102], [0.878, 9.226, 9.592], [7.83, 8.038, 9.968], [8.964, 7.694, 12.268], [4.967, 3.49, 5.831], [1.839, 7.519, 5.736], [0.805, 8.569, 13.187], [8.409, 1.913, 5.708], [7.998, 6.759, 7.583], [3.024, 1.074, 8.07], [7.338, 5.971, 21.091], [8.45, 4.221, 20.801], [5.902, 4.32, 18.186], [11.171, 0.719, 20.603], [2.835, 3.724, 13.704], [8.78, 2.472, 22.615], [6.086, 8.389, 16.449], [5.972, 2.469, 22.567], [11.17, 4.214, 20.599], [4.674, 0.718, 22.19], [2.321, 9.912, 14.773], [3.202, 0.718, 20.798], [8.452, 0.723, 20.801], [10.77, 9.402, 15.175], [2.086, 2.468, 21.08], [9.741, 2.248, 18.539], [2.088, 9.468, 21.083], [3.53, 9.469, 22.612], [3.529, 2.471, 22.606], [9.926, 4.218, 22.188], [2.088, 5.967, 21.081], [6.858, 7.908, 14.476], [4.586, 8.381, 14.474], [10.891, 5.009, 14.846], [7.339, 9.473, 21.089], [11.091, 7.669, 16.322], [9.572, 6.069, 16.183], [7.483, 5.661, 19.032], [5.922, 0.721, 20.607], [1.814, 7.831, 17.972], [6.916, 7.554, 18.203], [9.925, 0.721, 22.19], [8.782, 5.97, 22.617], [4.388, 6.78, 15.878], [11.224, 2.469, 22.559], [5.972, 5.97, 22.566], [3.2, 7.718, 20.799], [7.336, 2.472, 21.09], [3.405, 8.414, 16.929], [8.421, 4.452, 16.832], [4.674, 7.718, 22.191], [4.672, 4.218, 22.19], [11.184, 0.894, 18.523], [11.169, 7.717, 20.599], [5.972, 9.468, 22.562], [2.937, 5.534, 16.638], [3.529, 5.968, 22.612], [7.148, 2.669, 18.928], [4.127, 3.624, 18.354], [9.928, 7.719, 22.191], [8.782, 9.475, 22.616], [1.941, 2.337, 18.918], [2.263, 4.254, 18.151], [2.283, 6.165, 18.982], [5.921, 7.719, 20.606], [11.224, 5.967, 22.556], [5.921, 4.219, 20.607], [3.201, 4.22, 20.794], [11.224, 9.464, 22.559], [10.714, 5.046, 17.845], [1.754, 9.536, 18.962], [7.168, 9.482, 18.941], [8.332, 6.494, 14.75], [6.54, 0.785, 18.443], [4.989, 0.625, 17.33], [8.45, 7.722, 20.806], [9.193, 4.11, 18.657], [4.491, 9.838, 15.81], [8.622, 7.358, 17.394], [9.845, 0.677, 14.509], [2.158, 3.308, 16.306], [7.907, 0.908, 16.822], [8.647, 9.114, 14.917], [10.954, 10.423, 16.817], [4.253, 2.544, 16.643], [10.381, 1.721, 8.294], [2.914, 6.292, 14.413], [5.416, 6.22, 17.632], [5.934, 3.5, 16.409], [2.85, 7.956, 13.66], [6.974, 4.877, 15.261], [5.838, 6.174, 14.713], [4.045, 1.143, 14.628], [7.651, 2.861, 16.262], [5.752, 1.712, 14.17], [7.59, 2.092, 14.357], [6.419, 10.274, 14.648], [2.147, 4.668, 14.984], [8.106, 11.027, 15.063]]}, "run_times": ["melt and quench of 2 cells with the learned potential PET-MAD, 64 runs (161 atoms): 2,930 to 5,419 s each on 4 vCPUs (AMD EPYC, Intel Xeon).", "r²SCAN relaxation, 127 runs (161 atoms): 95 to 744 s each on 16 vCPUs (AMD EPYC, Intel Xeon).", "HSE06 single point, 4 runs (161 atoms): 447 to 603 s each on 16 vCPUs (AMD EPYC, Intel Xeon)."]}